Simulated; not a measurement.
{"formula": "CoGaCr2O6", "space_group": "R3", "property": "refractive index and optical absorption", "method": {"name": "r²SCAN+U by independent particles, moved to HSE06's gap, without excitons, local fields, phonons or spin–orbit coupling", "program": "dft", "known_error": "In our test on pyrite, in which so large a shift was set by d levels, this method put the edge of absorption over 1 eV too high."}, "notes": ["In a magnet one shift for all transitions is crude, and those within an ion's own shell, which colour many such crystals, are missing. Its magnetic order, with its orbitals, has less symmetry than the given structure, and so adds to any difference between polarisations. Domains, or warmth, would average that part out.", "The onsets share the error of HSE06's gap. In our tests on 44 magnetic insulators of 3d metals, HSE06 missed the measured gap, mostly an edge of absorption, by 0.7 eV on average, and was usually too wide.", "Coordinates of k are in the reciprocal axes of the conventional cell.", "The remaining notes are on the crystal's structure and ground state.", "In our tests on oxides, the gap in r²SCAN with a U missed measured ones by 0.5 eV on average, and was about as often too wide as too narrow.", "r²SCAN+U can choose the wrong magnetic order, or give one to a crystal that really has none."], "caution": "Some of these results are doubtful; see the notes after them.", "structure": {"cell": {"a": 4.944, "c": 13.394}, "sites": [["Co", "3a", 0, 0, 0], ["Ga", "3a", 0, 0, 0.4888], ["Cr", "3a", 0, 0, 0.1971], ["Cr", "3a", 0, 0, 0.6915], ["O", "9b", 0.0027, 0.3011, 0.0947], ["O", "9b", 0.0098, 0.6978, 0.5961]], "relaxed_in": "r²SCAN+U (U = 2.3 eV on Co and 1 eV on Cr)", "starting_structure": "a calculated one from the Alexandria database"}, "values": {"refractive_index_at_long_wavelengths": 2.26, "electronic_permittivity": 5.11, "refractive_index_at_589_nm": 2.35, "refractive_index_at_589_nm_by_polarisation": {"across c": 2.34, "along c": 2.36}, "birefringence_at_long_wavelengths": 0.012, "birefringence_at_589_nm": 0.018, "abbe_number": 18, "onset_of_direct_absorption_at_1_per_μm_eV": 3.63, "onset_above_band_gap_eV": 0.12, "onset_of_direct_absorption_at_10_per_μm_eV": 3.79, "direct_absorption_at_589_nm_per_μm": 0, "efficiency_of_an_ideal_solar_cell_0.5_μm_thick_by_direct_absorption_percent": 0.8}, "ground_state": {"method": "r²SCAN+U", "program": "dft", "energy_above_hull_meV_per_atom": 58, "magnetic_order": "ferromagnetic"}, "notes_on_the_results": {"notes": ["The shift to HSE06's gap, of 1.55 eV, is probably set by d or f levels. It would then be false for the other transitions, and this spectrum far from the real one.", "Every transition is moved up by 1.55 eV, which makes the least direct gap 3.60 eV, as in HSE06. The band gap in HSE06 is 3.51 eV, and without phonons nothing is absorbed between the two.", "The transition across r²SCAN+U's least direct gap, at the zone-boundary point k = (0, 0.5, 1), is weak: its Kane energy 2|p|²/m is 0.09 eV, as a mean over polarisations (0.14 across c and 0.00 along c). The first transition at that point whose mean Kane energy is 1 eV or more lies 2.76 eV higher.", "The polarisations' onsets lie close together: their spread, from where one reaches 1 per μm to where all do, is 0.07 eV.", "Up to 11 eV, the mean ε₂, smoothed by 0.1 eV, has peaks of 4.3 at 4.1 eV, 4.7 at 5.4 eV, 6.1 at 6.8 eV and 6.0 at 8.1 eV.", "The order of its spins splits polarisations that the given structure makes alike, so the spread of the onsets is unsure, and the birefringence may owe something to that order.", "If this gap lies between the filled and the empty d levels of Co, HSE06 may overstate it, since in pyrite it sets such levels over 1 eV farther apart than GW does (Zhang and Jiang, 2021, Front. Chem. 9, 747972). The onsets would then be too high, and the index too low."]}, "run_times": {"this_property": ["HSE06 single point with band energies (10 atoms, 100 k-points, bands at 11 k-points, spin-polarised): 84 s on 16 vCPUs (AMD EPYC).", "r²SCAN+U single point with independent-particle optics (10 atoms, 448 k-points, 90 bands, k·p interpolation between the k-points, spin-polarised): 96 s on 16 vCPUs (AMD EPYC).", "r²SCAN+U single point with independent-particle optics (10 atoms, 448 k-points, 1 k-point for the optics, 29 empty bands, spin-polarised): 3.3 min on 16 vCPUs (AMD EPYC).", "Together these used 1.7 vCPU-hours."]}}